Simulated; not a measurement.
{"formula": "Zr6SnTe", "space_group": "Pm-3", "property": "optical response and colour of a metal", "method": {"name": "r²SCAN", "program": "dft", "known_error": "In our tests on 21 metals, its reflectance near 633 nm missed the measured one by 4 percentage points in the median, but by 19 to 28 in copper, TiN and AuAl₂, and in an earlier test by 38 in VN."}, "notes": ["The spectrum is that of independent particles, without local fields or spin–orbit coupling. The free electrons' damping isn't calculated, but taken as 0.1 eV. The transitions between bands are smeared by 0.1 eV, and their lifetimes, which would smooth peaks and dips, are left out.", "A reflectance is a flat surface's at normal incidence, and the colour is that of its mirror reflection in daylight. They and ε are means over polarisations. The film is free-standing and has that mean ε, and the sunlight is AM1.5G. The sphere is far smaller than the wavelength, and a value for a range is a mean over photon energy.", "The lowest plasmon is taken as the first energy at which ε₁ rises through zero with an ε₂ under 2, or under 5 if that zero is sharp. The strongest peak of energy loss can lie far higher. Over 8 eV ε₁ often grazes zero, so the plasmon can be many eV wide, and another zero could have counted. Its energy hasn't been tested against measurement."], "structure": {"cell": {"a": 5.616}, "sites": [["Zr", "6f", 0.2468, 0, 0.5], ["Sn", "1a", 0, 0, 0], ["Te", "1b", 0.5, 0.5, 0.5]], "relaxed_in": "r²SCAN", "starting_structure": "a calculated one from the Alexandria database"}, "values": {"unscreened_plasma_energy_of_free_electrons_eV": 3.8, "lowest_plasmon_eV": 17.35, "interband_onset_eV": null, "reflectance_percent": {"450 nm": 48, "550 nm": 58, "633 nm": 59, "650 nm": 59}, "permittivity_at_633_nm": {"ε1": -4.0, "ε2": 22}, "interband_ε2": {"0.5 eV": 87, "0.75 eV": 50, "1 eV": 34, "1.25 eV": 30, "1.5 eV": 20, "2 eV": 21, "3 eV": 14, "5 eV": 8.2}, "plasmonic_quality_−ε1/ε2_at_633_nm": 0.18, "colour_CIELAB": {"L*": 80, "a*": 0, "b*": 8, "C*": 8}, "sunlight_absorbed_by_an_opaque_piece_percent": 39, "daylight_through_a_10_nm_film_percent": 24, "absorption_of_a_small_sphere_in_water_um2_per_um3": {"400 to 700 nm": 16, "700 to 1350 nm": 5.3}, "mean_interband_ε2_from_800_to_2500_nm": 40}, "ground_state": {"method": "r²SCAN", "program": "dft", "energy_above_hull_meV_per_atom": 92, "magnetic_order": "none"}, "notes_on_the_results": {"notes": ["The mean ε₁ first rises through zero at 1.62 eV, but with an ε₂ of 22 that is too damped to count as a plasmon. The lowest zero that is sharp, or has little loss, is the plasmon at 17.35 eV.", "The mean ε₂ of the transitions between bands is already over 1 at 0.3 eV, the lowest energy that is looked at, so no onset is given. A clear window, in which it stays under 1 just above the plasmon, is looked for only where the plasmon lies under 5 eV.", "The absorption of a small sphere of it in water has no strong, clear peak between 0.5 and 5 eV, but rises to 58 μm² per μm³ by 5 eV. The sphere's plasmon needs ε₁ near −3.5 and a small ε₂."]}, "run_times": {"this_property": ["r²SCAN single point with independent-particle optics (8 atoms, 432 k-points, 134 bands, k·p interpolation between the k-points): 44 s on 4 vCPUs (AMD EPYC)."]}}